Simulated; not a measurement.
{"formula": "Mg2Si2AsP3", "space_group": "C2", "property": "Raman spectrum", "method": {"name": "harmonic modes at Γ, from force constants, Born charges and Raman tensors by perturbation theory in r²SCAN, with Placzek's formula for a powder's areas at 532 nm and 300 K, off resonance", "program": "The DFT code, with our own scripts for the modes, their symmetries and their areas", "known_error": "In our tests on 40 insulators, half of 110 measured Raman lines were met within 1.4%, and nine in ten within 7%; the line of largest area was the one that is measured strongest in 8 of 10 crystals (whose spectra we took from memory), and no efficiency was set against a measured one."}, "notes": ["Strongest means of largest area. Widths aren't calculated, and a narrow line may stand taller.", "Only a few kinds of bond are examined in naming a mode's motion, so it may also stretch others.", "The remaining notes are on the crystal's structure and ground state.", "The gap in r²SCAN is typically 20 to 30% too narrow, by our tests."], "caution": "Some of these results are doubtful; see the notes after them.", "values": {"lines_allowed_by_symmetry": 21, "strongest_line_cm-1": 202, "strongest_line_percent_of_area": 20, "strongest_line_efficiency_1e-9_per_cm_per_sr": 280, "total_efficiency_1e-9_per_cm_per_sr": 1400, "lines": [{"frequency_cm-1": 114, "symmetry": "B", "area_percent_of_strongest": 16, "kinetic_energy_and_motion": "As 37%, P 30%, Mg 25%"}, {"frequency_cm-1": 119, "symmetry": "A", "area_percent_of_strongest": 17, "kinetic_energy_and_motion": "P 40%, Mg 34%, As 21%"}, {"frequency_cm-1": 157, "symmetry": "B", "area_percent_of_strongest": 27, "kinetic_energy_and_motion": "Mg 41%, As 24%, P 20%"}, {"frequency_cm-1": 168, "symmetry": "A", "area_percent_of_strongest": 43, "kinetic_energy_and_motion": "Mg 55%, P 24%"}, {"frequency_cm-1": 178, "symmetry": "B", "area_percent_of_strongest": 58, "kinetic_energy_and_motion": "Si 31%, P 30%, As 23%"}, {"frequency_cm-1": 202, "symmetry": "A", "area_percent_of_strongest": 100, "kinetic_energy_and_motion": "P 46%, Si 35%, Mg 17%"}, {"frequency_cm-1": 244, "symmetry": "B", "area_percent_of_strongest": 10, "kinetic_energy_and_motion": "P 50%, Mg 26%, As 24%"}, {"frequency_cm-1": 268, "symmetry": "A", "area_percent_of_strongest": 11, "kinetic_energy_and_motion": "Mg 42%, As 33%, P 25%"}, {"frequency_cm-1": 303, "symmetry": "B", "area_percent_of_strongest": 3, "kinetic_energy_and_motion": "P 46%, Mg 42%"}, {"frequency_cm-1": 311, "symmetry": "B", "area_percent_of_strongest": 26, "kinetic_energy_and_motion": "Mg 53%, P 24%, Si 16%"}, {"frequency_cm-1": 314, "symmetry": "A", "area_percent_of_strongest": 51, "kinetic_energy_and_motion": "Mg 41%, P 40%, Si 18%"}, {"frequency_cm-1": 326, "symmetry": "B", "area_percent_of_strongest": 4, "kinetic_energy_and_motion": "P 41%, Si 26%, Mg 19%"}, {"frequency_cm-1": 329, "symmetry": "A", "area_percent_of_strongest": 7, "kinetic_energy_and_motion": "Mg 58%, P 41%"}, {"frequency_cm-1": 342, "symmetry": "B", "area_percent_of_strongest": 7, "kinetic_energy_and_motion": "P 53%, Mg 41%"}, {"frequency_cm-1": 356, "symmetry": "A", "area_percent_of_strongest": 36, "kinetic_energy_and_motion": "P 45%, Mg 34%, Si 20%"}, {"frequency_cm-1": 413, "symmetry": "A", "area_percent_of_strongest": 32, "kinetic_energy_and_motion": "Si 76%, P 18%; stretches Si–As"}, {"frequency_cm-1": 425, "symmetry": "B", "area_percent_of_strongest": 19, "kinetic_energy_and_motion": "P 48%, Si 46%; stretches Si–P and Si–As"}, {"frequency_cm-1": 449, "symmetry": "A", "area_percent_of_strongest": 18, "kinetic_energy_and_motion": "Si 59%, P 40%; stretches Si–P"}, {"frequency_cm-1": 456, "symmetry": "B", "area_percent_of_strongest": 1, "kinetic_energy_and_motion": "Si 57%, P 41%; stretches Si–P"}, {"frequency_cm-1": 472, "symmetry": "A", "area_percent_of_strongest": 1, "kinetic_energy_and_motion": "Si 53%, P 46%; stretches Si–P"}, {"frequency_cm-1": 475, "symmetry": "B", "area_percent_of_strongest": 1, "kinetic_energy_and_motion": "Si 51%, P 48%; stretches Si–P"}], "optical_modes_by_where_symmetry_allows_them": {"Raman and infrared": "10A + 11B"}, "mean_electronic_permittivity": 7.97}, "structure": {"cell": {"a": 11.771, "b": 5.752, "c": 5.788, "beta": 118.86}, "sites": [["Mg", "4c", 0.129, 0, 0.8723], ["Si", "4c", 0.127, 0.512, 0.3821], ["As", "2a", 0, 0.2937, 0], ["P", "2b", 0, 0.7171, 0.5], ["P", "4c", 0.2502, 0.2594, 0.7063]], "relaxed_in": "r²SCAN", "starting_structure": "a calculated one from the Open Quantum Materials Database"}, "ground_state": {"method": "r²SCAN", "program": "dft", "energy_above_hull_meV_per_atom": 3, "magnetic_order": "none"}, "notes_on_the_results": {"notes": ["In the vibration at 202 cm⁻¹, with the largest move of an atom taken as 0.1 Å, the first-order changes of length include −0.01 to +0.04 Å for Mg–P (2.54 to 2.56 Å long).", "For the three strongest lines, the sites with at least 15% of the kinetic energy are: P2 (45%), Si (35%) and Mg (17%) in the A line at 202 cm⁻¹; Si (31%), As (23%), P1 (18%) and Mg (16%) in the B line at 178 cm⁻¹; Mg (41%), P1 (22%), P2 (19%) and Si (18%) in the A line at 314 cm⁻¹. An element's sites are numbered in the structure's order.", "With a least direct gap of only 1.57 eV in r²SCAN, the Raman strengths are rough, and in our test a gap of 1.2 eV gave ZnO the wrong strongest line. They grow fast as a gap narrows, so any error in the gap shows in them, and a laser of 2.33 eV that is near the real gap, or above it, gives other strengths, by resonance.", "Polar modes are given at their transverse frequencies, with only the Raman area that is scattered within about 15 cm⁻¹ of those. Their longitudinal and oblique waves scatter at other frequencies, up to 508 cm⁻¹, and are left out of the lines, the total and the shares.", "A separate calculation of its harmonic spectrum, by frozen waves, found no imaginary mode at its own wavevectors."]}, "run_times": {"this_property": ["r²SCAN DFPT Γ-point phonons, permittivity and Born charges with their ground state (8 atoms, 96 k-points, further k-points of its own for the field's response): 38 s on 16 vCPUs (AMD EPYC).", "r²SCAN DFPT Raman tensors and χ⁽²⁾ with their ground state (8 atoms, 4×4×4 k-mesh, 7×7×7 k-mesh for the density and further k-points of its own for the field's response): 3.4 min on 16 vCPUs (AMD EPYC).", "Together these used 64 vCPU-minutes."]}}